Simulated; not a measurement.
{"formula": "LaSbAs2", "space_group": "Cm", "property": "optical response and colour of a metal", "method": {"name": "r²SCAN+rVV10", "program": "dft", "known_error": "In our tests on 21 metals, its reflectance near 633 nm missed the measured one by 4 percentage points in the median, but by 19 to 28 in copper, TiN and AuAl₂, and in an earlier test by 38 in VN."}, "notes": ["The spectrum is that of independent particles, without local fields or spin–orbit coupling. The free electrons' damping isn't calculated, but taken as 0.1 eV. The transitions between bands are smeared by 0.1 eV, and their lifetimes, which would smooth peaks and dips, are left out.", "A reflectance is a flat surface's at normal incidence, and the colour is that of its mirror reflection in daylight. They and ε are means over polarisations. The film is free-standing and has that mean ε, and the sunlight is AM1.5G. The sphere is far smaller than the wavelength, and a value for a range is a mean over photon energy. The dip is the lowest clear local minimum from 390 to 750 nm, and its place is only rough.", "r²SCAN+rVV10 misplaces the f levels of La, so the transitions from or to them are unreliable."], "caution": "The crystal's structure or ground state is in some doubt; see the notes after the results.", "values": {"unscreened_plasma_energy_of_free_electrons_eV": null, "polarisation_of_plasmon_and_onset": "none, as they are those of the mean ε", "lowest_plasmon_eV": null, "interband_onset_eV": null, "reflectance_percent": {"450 nm": 50, "550 nm": 51, "633 nm": 49, "650 nm": 49}, "permittivity_at_633_nm": {"ε1": 12, "ε2": 19}, "dip_in_reflectance": {"wavelength_nm": 400, "reflectance_percent": 47}, "interband_ε2": {"0.5 eV": 13, "0.75 eV": 13, "1 eV": 17, "1.25 eV": 24, "1.5 eV": 21, "2 eV": 19, "3 eV": 17, "5 eV": 11}, "colour_CIELAB": {"L*": 76, "a*": -2, "b*": 0, "C*": 2}, "sunlight_absorbed_by_an_opaque_piece_percent": 50, "daylight_through_a_10_nm_film_percent": 22, "width_of_hyperbolic_range_eV": 0.0, "absorption_of_a_small_sphere_in_water_um2_per_um3": {"400 to 700 nm": 10, "700 to 1350 nm": 2.8}, "mean_interband_ε2_from_800_to_2500_nm": 18}, "structure": {"cell": {"a": 11.55, "b": 4.105, "c": 4.436, "beta": 92.08}, "sites": [["La", "2a", 0, 0, 0], ["Sb", "2a", 0.2308, 0, 0.546], ["As", "2a", 0.452, 0, 0.4962], ["As", "2a", 0.7192, 0, 0.9602]], "relaxed_in": "r²SCAN+rVV10", "starting_structure": "a calculated one from the Alexandria database"}, "ground_state": {"method": "r²SCAN+rVV10", "program": "dft", "energy_above_hull_meV_per_atom": 21, "magnetic_order": "none"}, "notes_on_the_results": {"notes": ["In this method it is a semimetal, whose few free carriers depend on how the Fermi level is smeared. Their plasma energy comes out about 0.7 eV (0.8 along b, 0.7 along c and 0.2 along a), which is too rough to count as a value, and the plasmon gets none either.", "Up to 8 eV, the mean ε₂ of the transitions between bands has a local peak of 25 at 1.3 eV. It is already over 1 at 0.3 eV, the lowest energy that is looked at, so no onset is given.", "At 633 nm, by axis, ε is 3.6 + 23i along b, 14 + 23i at 3° from c and 19 + 11i nearly perpendicular to the bc plane. Depending on the polarisation, the reflectance runs from 43 to 54%, a contrast of 11 points.", "The absorption of a small sphere of it in water has no strong, clear peak between 0.5 and 5 eV, but rises to 49 μm² per μm³ by 5 eV. The sphere's plasmon needs ε₁ near −3.5 and a small ε₂.", "From 4.15 eV to 4.36 eV, ε₁ is negative for one polarisation and positive for another, and that is the widest of several such stretches. But to count as hyperbolic it has to be larger in size than ε₂ in both, and no such range is 0.05 eV wide. Within that stretch it comes nearest at 4.24 eV, where ε is −1.4 + 11i along b and 0.57 + 13i at 17° from a.", "The remaining notes are on the crystal's structure and ground state.", "The ground state's bands, in r²SCAN+rVV10, touch or overlap only slightly, and that functional can close a real gap."]}, "run_times": {"this_property": ["r²SCAN+rVV10 single point with independent-particle optics (4 atoms, 324 k-points, 42 empty bands, k·p interpolation between the k-points): 35 min on 4 vCPUs (AMD EPYC)."]}}